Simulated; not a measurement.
{"formula": "YNiGe3", "space_group": "Cmmm", "property": "relaxed structure and ground state", "method": {"name": "revPBE+D3", "program": "dft", "in_general": "The crystal is relaxed with density functional theory in a plane-wave PAW code, using revPBE+D3, with spin. That is revPBE, a GGA functional, with the D3(BJ) correction for dispersion forces. DFT starts from a learned potential's guess (PET-MAD or PET-OMat) where that lies near the starting structure, and from the starting structure too where the guess goes far. A few collinear magnetic orders are tried wherever a moment survives, and the relaxation keeps the starting symmetry unless such an order lowers it. All this is at 0 K, for perfectly ordered crystals, without zero-point energy, spin–orbit coupling or a Hubbard U."}, "values": {"volume_Å3_per_atom": 17.39, "density_g_per_cm3": 6.98, "formation_energy_eV_per_atom": -0.669, "band_gap_eV": 0.0, "magnetic_order": "none"}, "structure": {"cell": {"a": 4.041, "b": 21.463, "c": 4.011}, "sites": [["Y", "4i", 0, 0.169, 0], ["Ni", "4j", 0, 0.3888, 0.5], ["Ge", "4i", 0, 0.4431, 0], ["Ge", "4j", 0, 0.0571, 0.5], ["Ge", "4j", 0, 0.283, 0.5]], "relaxed_in": "revPBE+D3", "starting_structure": "a calculated one from the Materials Project", "before_relaxation": {"space_group": "Cmmm", "cell": {"a": 4.066, "b": 21.508, "c": 4.088}, "sites": [["Y", "4i", 0, 0.1687, 0], ["Ni", "4j", 0, 0.39, 0.5], ["Ge", "4i", 0, 0.4427, 0], ["Ge", "4j", 0, 0.0573, 0.5], ["Ge", "4j", 0, 0.2839, 0.5]]}}, "notes_on_the_results": {"notes": ["Relaxed YNiGe₃: space group Cmmm, 10 atoms in the primitive cell, 17.39 Å³ per atom, 6.98 g/cm³", "Neighbours: Y has 10 Ge at 3.03 to 3.16 Å and 4 Ni at 3.11 Å. Ni has 5 Ge (1 at 2.27, 2 at 2.32 and 2 at 2.33 Å) and 4 Y at 3.11 Å. Ge1 has 2 Ni at 2.32 Å, 5 Ge (1 at 2.44 and 4 at 2.85 Å) and 2 Y at 3.14 Å. Ge2 has 2 Ni at 2.33 Å, 5 Ge (1 at 2.45 and 4 at 2.85 Å) and 2 Y at 3.13 Å. Ge3 has 1 Ni at 2.27 Å, 2 Ge at 2.47 Å and 6 Y (4 at 3.03 and 2 at 3.16 Å).", "Formation energy: −0.669 eV per atom, from hcp Y (space group P6_3/mmc), ferromagnetic fcc Ni (space group Fm-3m) and Ge (space group Fd-3m).", "Magnetism: no moments. No lower state came from starting with parallel or opposed spins.", "Band gap (revPBE+D3): none, so it is a metal. The density of states at the Fermi level, averaged over about 0.1 eV, is 0.27 per eV per atom."]}, "run_times": {"this_calculation": ["revPBE+D3 single point, 10 runs (10 atoms): from 7 s (243 k-points, light settings) to 23 s (243 k-points, spin-polarised, light settings) on 4 vCPUs (AMD EPYC), summing to 2.1 min.", "revPBE+D3 single point, 4 runs (20 atoms, spin-polarised, light settings): from 9 s (135 k-points) to 22 s (98 k-points) on 16 vCPUs, summing to 64 s.", "revPBE+D3 relaxation (10 atoms, 243 k-points, 6 steps): 6 s on 16 vCPUs (AMD EPYC).", "revPBE+D3 single point with band energies (10 atoms, 240 k-points, bands at 212 k-points): 24 s on 16 vCPUs (Intel Xeon).", "s-dftd3, D3 dispersion energies at several volumes (10 atoms): 1 s on 4 vCPUs (AMD EPYC).", "Together these used 34 vCPU-minutes."]}}